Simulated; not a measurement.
{"formula": "Mg5NiCu4", "space_group": "P4/mmm", "property": "relaxed structure and formation energy", "method": {"name": "r²SCAN", "program": "dft", "known_error": "On magnetic metals in our tests, it missed measured formation enthalpies by 0.08 eV per atom and volumes by 2% on average. Its competing phases and elements may have used any of our builds. Put on one zero, their energies agreed within 0.13 meV per atom in nine of ten, but about one magnetic run in fifty ended in another state."}, "notes": ["A learned potential took the relaxation's first steps, and DFT finished it. No distortion of lower symmetry was looked for, except any that an order of spins or orbitals brings, so the crystal may be unstable against one.", "The hull is built from a list of measured and predicted phases of these elements, in the same method. Most of those were relaxed by a learned potential and then loosely by DFT, which in a few left the potential's cell as it was.", "In our tests the cohesive energies of 22 transition metals missed by 0.4 eV per atom on average, and a compound carries its elements' errors in proportion.", "The states at the Fermi level are averaged over about 0.1 eV.", "A label such as Mg1 counts that element's sites, in the structure's order.", "The formation energy is relative to hcp Mg, ferromagnetic fcc Ni and fcc Cu.", "Our list of phases has no other structure of this formula, so none was compared."], "caution": "Some of these results are doubtful; see the notes after them.", "structure": {"cell": {"a": 3.086, "c": 15.633}, "sites": [["Mg", "1a", 0, 0, 0], ["Mg", "2g", 0, 0, 0.2024], ["Mg", "2g", 0, 0, 0.4054], ["Ni", "1d", 0.5, 0.5, 0.5], ["Cu", "2h", 0.5, 0.5, 0.1008], ["Cu", "2h", 0.5, 0.5, 0.305]], "relaxed_in": "r²SCAN", "before_relaxation": {"source": "a calculated one from the Alexandria database", "space_group": "P4/mmm", "cell": {"a": 3.134, "c": 15.623}, "sites": [["Mg", "1a", 0, 0, 0], ["Mg", "2g", 0, 0, 0.2022], ["Mg", "2g", 0, 0, 0.4056], ["Ni", "1d", 0.5, 0.5, 0.5], ["Cu", "2h", 0.5, 0.5, 0.1009], ["Cu", "2h", 0.5, 0.5, 0.3045]]}}, "values": {"formation_energy_eV_per_atom": -0.063, "energy_above_hull_meV_per_atom": 58, "cohesive_energy_eV_per_atom": 2.94, "band_gap_eV": 0.0, "states_at_fermi_level_per_eV_per_atom": 0.35, "unenhanced_sommerfeld_coefficient_mJ_per_K2_per_mol_of_atoms": 0.82, "density_g_per_cm3": 4.84, "volume_Å3_per_atom": 14.89, "magnetic_order": "ferromagnetic", "kind_of_order_is_decided_in_this_method": false, "net_moment_μB_per_formula_unit": 0.27, "dimensions_of_bonding": 3, "is_polar": false, "nearest_neighbours_Å": {"Mg–Ni": 2.64, "Mg–Cu": 2.69}, "neighbours": {"Mg1": "8 Cu at 2.69 Å and 6 Mg (4 at 3.09 and 2 at 3.16 Å)", "Mg2": "8 Cu (4 at 2.70 and 4 at 2.71 Å) and 6 Mg (4 at 3.09, 1 at 3.16 and 1 at 3.17 Å)", "Mg3": "4 Ni at 2.64 Å, 4 Cu at 2.69 Å and 6 Mg (1 at 2.96, 4 at 3.09 and 1 at 3.17 Å)", "Ni": "8 Mg at 2.64 Å, 2 Cu at 3.05 Å and 4 Ni at 3.09 Å", "Cu1": "8 Mg (4 at 2.69 and 4 at 2.70 Å) and 6 Cu (4 at 3.09, 1 at 3.15 and 1 at 3.19 Å)", "Cu2": "8 Mg (4 at 2.69 and 4 at 2.71 Å), 1 Ni at 3.05 Å and 4 Cu at 3.09 Å"}, "lowest_mixture_of_other_formulas": [{"formula": "Mg4NiCu", "space_group": "P6_222", "share_of_atoms": 0.5, "formation_energy_eV_per_atom": -0.113, "structure_is_from": "the Materials Project"}, {"formula": "MgCu2", "space_group": "Fd-3m", "share_of_atoms": 0.4, "formation_energy_eV_per_atom": -0.126, "structure_is_from": "the Materials Project"}, {"formula": "Mg2NiCu3", "space_group": "R-3m", "share_of_atoms": 0.1, "formation_energy_eV_per_atom": -0.137, "structure_is_from": "Alexandria"}], "energy_above_that_mixture_meV_per_atom": 58}, "notes_on_the_results": {"notes": ["The magnetic order is undecided, since the lowest states are too close to rank with confidence. DFT often gives a metal weak moments that the real one lacks, so this one's may not be real."]}, "run_times": {"relaxation_and_ground_state": ["The learned potential PET-OMat, first guess at the structure, which DFT may not use (10 atoms): 12 s on 4 vCPUs (AMD EPYC).", "r²SCAN single point, 4 runs (10 atoms): from 10 s (256 k-points, light settings) to 39 s (576 k-points, spin-polarised) on 4 vCPUs (AMD EPYC), summing to 82 s.", "r²SCAN single point, 6 runs (20 atoms, spin-polarised): from 11 s to 29 s (both of those: 128 k-points, light settings) on 16 vCPUs (AMD EPYC), summing to 2.1 min.", "r²SCAN relaxation (10 atoms, 288 k-points, spin-polarised, 5 steps): 16 s on 16 vCPUs (AMD EPYC).", "r²SCAN single point with band energies (10 atoms, 576 k-points, bands at 162 k-points, spin-polarised): 21 s on 16 vCPUs (AMD EPYC).", "Together these used 50 vCPU-minutes."]}}